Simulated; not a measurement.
{"formula": "C17H14O4", "space_group": "P-1", "property": "band gap", "method": {"name": "HSE06, without phonons or spin–orbit coupling, but for the values that name the coupling", "program": "dft", "known_error": ""}, "notes": ["Coordinates of k are in the reciprocal axes of the conventional cell."], "values": {"band_gap_eV": 2.61, "gap_type": "indirect", "valence_top_at": "zone-boundary point k = (0, 0.5, 0)", "conduction_bottom_at": "zone-boundary point k = (0.5, 0, 0.5)", "least_direct_gap_eV": 2.65, "least_direct_gap_at": "zone-boundary point k = (0.5, 0, 0.5)", "band_gap_with_spin_orbit_eV": 2.61}, "structure": {"cell": {"a": 6.07, "b": 7.194, "c": 14.255, "alpha": 87.57, "beta": 88.35, "gamma": 79.55}, "sites": [["C", "2i", 0.0114, 0.0861, 0.2267], ["C", "2i", 0.0377, 0.2697, 0.1808], ["C", "2i", 0.0705, 0.6237, 0.097], ["C", "2i", 0.1351, 0.4103, 0.8655], ["C", "2i", 0.1507, 0.5851, 0.8253], ["C", "2i", 0.2082, 0.7827, 0.2927], ["C", "2i", 0.2134, 0.9623, 0.262], ["C", "2i", 0.2426, 0.3069, 0.1445], ["C", "2i", 0.2374, 0.4229, 0.5984], ["C", "2i", 0.2402, 0.9138, 0.5426], ["C", "2i", 0.2599, 0.4811, 0.1022], ["C", "2i", 0.2762, 0.8418, 0.0223], ["C", "2i", 0.2707, 0.6061, 0.5824], ["C", "2i", 0.358, 0.4602, 0.354], ["C", "2i", 0.3892, 0.6486, 0.3344], ["C", "2i", 0.4093, 0.2972, 0.6419], ["C", "2i", 0.4687, 0.6627, 0.6054], ["H", "2i", 0.0508, 0.7332, 0.2853], ["H", "2i", 0.0859, 0.3787, 0.5769], ["H", "2i", 0.1468, 1.0169, 0.5901], ["H", "2i", 0.2033, 0.4154, 0.3371], ["H", "2i", 0.2367, 0.9872, 0.9953], ["H", "2i", 0.2772, 0.2949, 0.8665], ["H", "2i", 0.2538, 0.9713, 0.4712], ["H", "2i", 0.3086, 0.6117, 0.7951], ["H", "2i", 0.3407, 0.7493, 0.9653], ["H", "2i", 0.3668, 0.0192, 0.264], ["H", "2i", 0.3926, 0.1991, 0.1494], ["H", "2i", 0.3989, 0.8287, 0.078], ["H", "2i", 0.4204, 0.5067, 0.0751], ["H", "2i", 0.3859, 0.1539, 0.6585], ["O", "2i", 0.0698, 0.798, 0.0587], ["O", "2i", 0.1287, 0.7532, 0.542], ["O", "2i", 0.1772, 0.9556, 0.7628], ["O", "2i", 0.46, 0.8478, 0.5781]], "relaxed_in": "r²SCAN+rVV10", "starting_structure": "a measured one from the Crystallography Open Database"}, "ground_state": {"method": "r²SCAN+rVV10", "program": "dft", "energy_above_hull_meV_per_atom": 249, "band_gap_eV": 1.89, "magnetic_order": "none"}, "notes_on_the_results": {"notes": ["Spin–orbit coupling doesn't change the gap in r²SCAN on this structure, and so is taken not to change HSE06's.", "The remaining notes are on the crystal's structure and ground state.", "Its volume ends 8% smaller than in the measured structure from which it began. The calculation leaves out thermal and zero-point expansion."]}, "run_times": {"this_property": ["HSE06 single point with band energies (70 atoms, 16 k-points, bands at 5 k-points): 71 s on 32 vCPUs (Intel Xeon).", "r²SCAN single point, 2 runs (70 atoms): 9 s (16 k-points) and 15 s (72 k-points) on 16 vCPUs.", "r²SCAN single point with band energies, 2 runs (70 atoms, 16 k-points): 21 s (bands at 29 k-points) and 33 s (bands at 72 k-points) on 16 vCPUs (Intel Xeon).", "r²SCAN+SOC single point with band energies (70 atoms, 16 k-points, with a search for the band edges over many further k-points): 53 s on 16 vCPUs (Intel Xeon).", "Together these used 73 vCPU-minutes.", "Of these, the runs added for a study of the band edges with spin–orbit coupling (methods run: r²SCAN, r²SCAN+SOC) used 35 vCPU-minutes.", "A calculation may also rest on runs that weren't added for it."]}}